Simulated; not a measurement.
{"formula": "Cu3VTe4", "space_group": "P-43m", "property": "point defect", "of": {"defect": "Cu on V's site"}, "method": {"name": "DD-RSH-CAM supercell at one k-point, with the atoms held where r²SCAN+rVV10 left them after a search in PBEsol, and corrected for its size", "program": "VASP 6.6.1, with our DFT code for the band gap and the permittivities, and pydefect 0.10.1 for the correction", "known_error": "This sort of defect wasn't checked systematically, but donors' levels deeper than 0.1 eV were 0.4 eV from measured ones on average, and anion vacancies' 0.2 eV."}, "notes": ["Charges from 0 to −4 were calculated, in a supercell of 48 atoms whose images lie 10.1 Å apart. There, at one mean-value k-point, away from Γ, VASP relaxed 21 defect structures with PBEsol, and then, with r²SCAN+rVV10, the best at each charge that the defect held. A relaxation stops, often at its first step in the second functional, once it is predicted to gain under 4 meV more in the first or 8 meV in the second, and that gain is counted. One that runs out of steps may have up to 50 meV left. The size correction (after Kumagai and Oba) uses a static permittivity of 11.4.", "Where Cu has a partly filled d or f shell, its levels are less sure, since its structures and spins come from semilocal functionals, and a hybrid too can misplace such a shell.", "Each charge's spin was chosen at a k-point that splits degenerate levels, and in PBEsol unless another came close there, so a higher one may be the true one. Only the nearest neighbours are listed, so longer bonds may be left out.", "The remaining notes are on the crystal's structure and ground state.", "r²SCAN+rVV10 puts Cu's and Ag's filled d levels too high, so such a compound's gap is typically 0.6 to 1.1 eV too narrow, and can close."], "caution": "Some of these results are doubtful; see the notes after them.", "structure": {"cell": {"a": 5.846}, "sites": [["Cu", "3c", 0, 0.5, 0.5], ["V", "1b", 0.5, 0.5, 0.5], ["Te", "4e", 0.2467, 0.2467, 0.2467]], "relaxed_in": "r²SCAN+rVV10", "starting_structure": "a calculated one from the Materials Project"}, "values": {"host_band_gap_eV": 1.14, "stable_charges": null, "transition_levels": [{"charges": "0/-1", "above_valence_band_eV": null, "below_conduction_band_eV": null}, {"charges": "-1/-2", "above_valence_band_eV": null, "below_conduction_band_eV": null}, {"charges": "-2/-3", "above_valence_band_eV": null, "below_conduction_band_eV": null}, {"charges": "-3/-4", "above_valence_band_eV": null, "below_conduction_band_eV": null}]}, "ground_state": {"method": "r²SCAN+rVV10", "program": "our DFT code", "energy_above_hull_meV_per_atom": 0, "magnetic_order": "none"}, "notes_on_the_results": {"notes": ["VASP then ran DD-RSH-CAM on five of the defect's structures and on the perfect cell, with the atoms held. Those are the states that were stable in r²SCAN or might become so, with any other spin that lay lowest in PBEsol but that neither of the two could hold, and the hybrid hasn't tested any other charge. The valence-band top is the perfect cell's highest level, moved by r²SCAN's step from its k-point to the true top, and the gap of 1.1 eV is DD-RSH-CAM's by our DFT code. These values leave out spin–orbit coupling, which narrows the ground state's gap by 0.09 eV. DD-RSH-CAM's share of exact exchange falls from 100% at short range to 9% at long range, which is the inverse of the crystal's electronic permittivity, and is half way between at 0.4 Å. Where a band edge is made of d levels whose shell isn't full, DD-RSH-CAM's gap can be far too wide: by 1 to 3 eV in the monoxides from MnO to NiO (Liu et al., 2020, J. Phys.: Condens. Matter 32, 015502). In our tests it is 0.7 eV too wide in TiO₂, whose shell is empty, and in LiCoO₂, whose cobalt has no moment, it is 6.5 eV where HSE06 gives 4.2. In our tests DD-RSH-CAM gives Cu₂O its measured gap, but makes those of CuCl, CuBr and CuI 0.5 to 0.8 eV too wide.", "As the Fermi level rises through the gap, the defect's charge seems to go from 0 to −1, then −2, then −3, then −4. (0/−1) isn't settled: at a charge of 0, a further hole may well be held like the one before it, but this method can't show by how much. (−1/−2) isn't settled: at a charge of −1, a further hole may well be held like the one before it, but this method can't show by how much. (−2/−3) isn't settled: at a charge of −2, a further hole may well be held like the one before it, but this method can't show by how much. (−3/−4) isn't settled: at a charge of −3, not every starting structure settled in the search for a distortion that traps its hole. It isn't known whether the defect can turn positive.", "Counting from the valence-band top, the study from r²SCAN+rVV10's energies, in HSE06's gap of 1.1 eV, has (0/−1) at 0.43 eV; (−1/−2) at 0.86 eV. That puts (0/−1) 0.67 eV and (−1/−2) 0.24 eV below HSE06's conduction-band bottom. Not all of that study's levels are settled.", "At a charge of −4, it has 6 Cu at 2.70 to 2.77 Å and 4 Te at 2.77 to 2.81 Å, where V had 4 Te at 2.56 Å and 6 Cu at 2.92 Å.", "In DD-RSH-CAM some of the charge is in a band at a charge of 0, −1, −2 and −3, so those are left out.", "At a charge of −4, DD-RSH-CAM leaves a force of 0.9 eV/Å, net of any in the perfect cell, on an atom, so that state might gain up to some tenths of an eV by relaxing.", "These further numbers aren't settled. States at a charge of 0, −1, −2 and −3 aren't counted, since some of the charge is in a band. If they are counted, then by DD-RSH-CAM's own states, at 0, −1, −2, −3 and −4, (0/−1) lies 0.10 eV inside the valence band, (−1/−2) lies 0.10 eV above the valence-band top, (−2/−3) lies 0.45 eV above the valence-band top and (−3/−4) lies 3.27 eV inside the conduction band. A level so far inside a band says little of the defect, since one of its two states is then far from the lowest at its charge. The energy of so spread a hole depends on the cell. At its one k-point, the perfect crystal's highest filled level lies 0.12 eV below the valence-band top, and the hole gains up to 0.17 eV by exchange with itself.", "In r²SCAN another spin lay about as low at a charge of 0, −1 and −2. The hybrid may not have been run with that spin, so such a charge may be more stable than it seems here."]}, "run_times": {"this_property": ["Our DFT code, r²SCAN DFPT permittivity and Born charges with their ground state (8 atoms, 108 k-points, further k-points of its own for the field's response): 46 s on 4 vCPUs (Intel Xeon 6975P-C).", "Our DFT code, RPA@r²SCAN dielectric matrix at one q-point with its ground state (8 atoms, 4 k-points, 833 empty bands, 150 eV screening cutoff): 11 s on 16 vCPUs (AMD EPYC).", "Our DFT code, DD-RSH-CAM single point, 2 runs (8 atoms, 5×5×5 k-mesh): 59 to 61 s each on 16 vCPUs (AMD EPYC).", "Our DFT code, DD-RSH-CAM's screened stand-in single point with band energies (8 atoms, 5×5×5 k-mesh, bands at 4 k-points): 1.7 min on 16 vCPUs (AMD EPYC).", "Our DFT code, r²SCAN single point, 2 runs (8 atoms): 5 s (54 k-points) and 9 s (256 k-points) on 4 vCPUs (Intel Xeon).", "Our DFT code, r²SCAN single point with band energies (8 atoms, 108 k-points, bands at 51 k-points): 8 s on 16 vCPUs (Intel Xeon).", "Our DFT code, r²SCAN single point with band energies, 2 runs (8 atoms): 7 s (108 k-points, bands at 44 k-points) and 7 s (5×5×5 k-mesh, bands at 4 k-points) on 4 vCPUs.", "Our DFT code, HSE06 single point with band energies (8 atoms, 5×5×5 k-mesh, bands at 4 k-points): 96 s on 16 vCPUs (AMD EPYC).", "Our DFT code, HSE06 single point (8 atoms, 5×5×5 k-mesh): 23 s on 16 vCPUs (AMD EPYC).", "Our DFT code, r²SCAN DFPT Γ-point phonons, permittivity and Born charges with their ground state (8 atoms, 108 k-points, further k-points of its own for the field's response): 1.8 min on 4 vCPUs (Intel Xeon 6975P-C).", "pydefect, finite-size charge corrections, 26 runs: 2 to 4 s each on 4 vCPUs, summing to 60 s.", "Its runs, timed or not, include those on the perfect crystal, and the semilocal search for the defect's structures."]}}